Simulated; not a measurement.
{"material": "amorphous SiO₂/largely crystalline HfO₂ with an oxide layer of 75% Ta and 25% Lu", "family": "dipole layers between amorphous silica and largely crystalline hafnia", "design": {"dopant": "Lu", "codopant": "Ta", "share": 75}, "added_cations_1e14_per_cm2": {"Lu": 1.81, "Ta": 5.44}, "method": "Learned potentials made this structure. NEP89 quenched the two films, and PET-MAD relaxed them, and then, with every mass set to 25 u, melted the middle of the stack at 5000 K, held it at 3200 K for 4.5 ps, cooled it to 1400 K in 9 ps and then to 100 K, and relaxed it. r²SCAN at 500 eV (PAW, Γ point, dipole correction) then relaxed it for up to 12 steps, towards 0.12 eV/Å. Atoms tagged 0 stayed where the potentials put them, and those tagged 2 moved as one body. The undoped stacks' and crystalline oxides' values were calculated beforehand in the DFT code, with the same PAW files. A threshold shift is the vacuum step of a blank, which is the same stack with a layer of HfO₂, less this stack's.", "check_against_measurements": "This method missed its check: for six elements, differences between mean shifts were 0.32 V off, where 0.25 was allowed and predicting no change gives 0.44. That supports a large change's direction, and not its size. The other quantities are unchecked. No measured shift was compared for Lu.", "limits": "There is no silicon channel, gate metal or fixed charge, and the layer was put at the interface by hand. The potentials have no explicit long-range electrostatics. PET-MAD's energies favour large dipoles more than r²SCAN's do, so it probably exaggerates differences between layers. The slab's free faces can set its gap. The melt's height is fixed by an assumed volume for each oxide, which the added thickness mostly repeats.", "note": "This is one small glass. Its step scatters from glass to glass by 0.6 to 1.2 V, depending on the layer, so only the mean of many is a prediction. A state's shares are as the DFT code divides it among the atoms, and another division would give other shares.", "zero_of_the_shifts": "The blank only adds HfO₂ to HfO₂, which should shift nothing, yet its vacuum step lies 0.26 ± 0.05 V from that of the stack with no layer, for an unknown cause. So the zero of these shifts is unsure by about that much, and those from the blank were mostly more negative than the measured ones.", "threshold_shift_of_all_cells_V": {"mean": 0.035, "standard_error": 0.078, "cells": 127, "mean_from_the_stack_with_no_layer": 0.296}, "r2SCAN": {"vacuum_step_hafnia_less_silica_eV": -1.579, "slab_gap_eV": 3.699, "highest_filled_state_shares": {"O": 0.89, "Si": 0.0, "Hf": 0.03, "Ta": 0.0, "Lu": 0.07}, "lowest_empty_state_shares": {"O": 0.36, "Si": 0.0, "Hf": 0.06, "Ta": 0.57, "Lu": 0.0}, "threshold_shift_V": 0.228, "largest_force_left_eV_per_angstrom": 0.973, "dopants": {"Lu": {"effective_coordination_number": 5.11, "oxygen_bond_angstrom": 2.14, "share_of_its_oxygens_on_Si": 0.09, "share_of_its_oxygens_on_Hf": 0.91}, "Ta": {"effective_coordination_number": 5.1, "oxygen_bond_angstrom": 1.947, "share_of_its_oxygens_on_Si": 0.26, "share_of_its_oxygens_on_Hf": 0.63}}, "Si_O_Si_bridges": 44, "oxygens_on_one_Si": 8, "O_O_bonds": 0}, "structure_from_the_learned_potentials": {"cell_angstrom": [10.5, 10.5, 29.0], "elements": "O O O O Si O O Si O Si O Si O O O O O Si Si O O Si Si Si O Si O O O Si O O O Si Si O O O Si O Si O O Si O Si O O Si O O O O O Si O O O O O O Si O Si Si O O O Si O O Si O O Hf O O O O O Hf O Hf Hf O O O Hf Hf O Hf Hf O O Hf Hf O O O O O O O O O Hf O O Hf Hf O O O O O O O Hf O O O Hf Hf Hf O Hf Hf O O O Hf O O O Hf O O O Hf O Hf O Hf O O Ta O O O O Ta Ta Lu O O O O O Ta O Ta Ta O O Lu O O O O O", "tags": "11101010110011101010101001111111010100000111000000000001100111001111000111221212221211212222211111112212122121221211212111211122221221122111212211111111111111111111111111", "positions_angstrom": [[2.831, 5.534, 11.248], [7.787, 8.102, 9.66], [9.71, 2.246, 11.899], [5.884, 2.443, 5.345], [0.703, 1.849, 11.4], [0.564, 1.267, 5.26], [7.092, 2.328, 12.111], [8.22, 1.629, 8.145], [8.943, 5.91, 8.909], [4.463, 5.423, 11.085], [4.979, 0.571, 7.11], [3.121, 4.092, 7.527], [7.183, 8.223, 12.314], [0.762, 9.295, 9.745], [1.112, 8.338, 12.37], [8.508, 2.124, 5.105], [9.33, 9.338, 11.442], [9.2, 8.319, 5.722], [1.632, 8.268, 8.859], [8.0, 7.351, 5.116], [5.628, 1.219, 9.495], [5.835, 0.018, 8.363], [8.328, 8.072, 11.222], [1.862, 1.843, 8.622], [3.276, 1.653, 5.476], [4.502, 7.748, 8.923], [8.357, 1.967, 9.701], [2.916, 4.95, 8.878], [0.403, 4.731, 10.376], [1.814, 5.458, 9.988], [8.37, 4.289, 10.913], [1.211, 6.815, 9.394], [7.012, 6.582, 7.393], [9.396, 5.422, 10.38], [3.934, 6.487, 6.014], [3.15, 8.506, 9.375], [9.583, 1.3, 7.341], [5.411, 6.386, 5.32], [4.66, 1.943, 6.294], [0.157, 7.94, 5.073], [6.974, 6.236, 5.792], [0.987, 0.334, 11.864], [3.201, 1.998, 9.495], [8.354, 2.697, 11.14], [1.915, 0.639, 7.53], [9.534, 1.0, 5.738], [1.792, 3.168, 7.659], [2.84, 7.321, 5.155], [8.152, 7.243, 8.353], [7.395, 0.229, 7.957], [2.162, 9.77, 5.269], [4.149, 7.168, 7.456], [7.429, 4.682, 5.473], [3.195, 5.057, 6.239], [1.643, 8.293, 5.652], [4.487, 1.55, 11.716], [4.952, 6.584, 9.99], [9.048, 9.944, 5.471], [7.467, 2.858, 7.387], [9.222, 6.708, 11.351], [4.89, 3.863, 10.583], [2.478, 2.889, 13.626], [4.41, 3.12, 7.384], [1.981, 0.748, 5.885], [4.586, 2.221, 10.262], [0.719, 1.857, 9.762], [5.534, 8.997, 8.751], [1.803, 2.776, 12.14], [7.337, 3.072, 5.778], [9.196, 7.953, 7.325], [1.437, 8.235, 7.249], [0.442, 9.411, 11.35], [9.183, 3.322, 18.219], [9.67, 8.947, 17.892], [2.315, 0.5, 23.499], [0.562, 6.899, 23.924], [4.302, 5.66, 19.327], [2.318, 9.747, 21.915], [7.604, 8.341, 20.33], [5.816, 9.754, 21.912], [9.314, 0.501, 23.497], [5.815, 7.227, 22.113], [0.557, 7.382, 18.025], [5.815, 0.504, 23.496], [7.857, 1.098, 16.7], [0.586, 8.787, 20.176], [5.815, 1.977, 22.106], [9.174, 9.694, 19.754], [7.566, 8.341, 22.395], [7.566, 4.459, 23.869], [5.815, 5.754, 23.5], [0.567, 3.086, 22.397], [4.066, 4.458, 23.872], [9.699, 1.014, 19.238], [3.593, 10.386, 15.012], [8.218, 2.123, 15.053], [6.488, 2.9, 14.698], [0.595, 3.623, 20.129], [9.765, 6.314, 19.067], [1.947, 0.909, 18.872], [0.565, 4.456, 23.869], [9.316, 7.222, 22.103], [2.424, 8.564, 18.085], [7.568, 6.901, 23.922], [4.362, 0.24, 19.621], [7.566, 3.091, 22.395], [2.315, 7.22, 22.109], [7.583, 8.435, 16.059], [4.064, 8.339, 22.399], [9.314, 4.567, 19.718], [7.566, 9.709, 23.87], [0.564, 9.706, 23.866], [7.576, 3.493, 20.289], [2.315, 1.97, 22.108], [5.498, 8.043, 18.141], [3.962, 8.326, 20.273], [4.063, 6.899, 23.927], [5.822, 4.383, 19.638], [9.316, 1.973, 22.108], [4.868, 8.399, 14.408], [6.954, 5.576, 18.389], [2.475, 4.471, 19.727], [4.065, 3.09, 22.397], [2.433, 9.731, 19.786], [2.55, 3.215, 18.194], [0.496, 2.248, 17.985], [2.315, 5.75, 23.501], [5.815, 4.505, 21.914], [4.064, 1.65, 23.923], [4.066, 9.708, 23.873], [5.838, 9.238, 19.77], [7.564, 1.651, 23.921], [9.313, 9.75, 21.912], [5.69, 2.848, 18.35], [3.925, 1.745, 18.37], [9.316, 4.499, 21.911], [0.565, 1.648, 23.927], [8.362, 0.279, 14.338], [9.252, 9.991, 16.151], [2.021, 6.228, 18.881], [9.315, 5.752, 23.495], [4.074, 3.27, 20.303], [0.566, 8.336, 22.395], [2.317, 4.498, 21.916], [0.61, 4.07, 17.002], [5.504, 2.184, 13.22], [6.173, 6.014, 15.385], [0.062, 6.157, 13.902], [4.03, 0.679, 16.736], [7.256, 0.039, 19.316], [4.517, 6.581, 14.35], [0.189, 4.859, 15.367], [6.893, 9.233, 14.06], [0.864, 6.733, 16.213], [1.662, 3.942, 14.514], [2.243, 9.027, 15.096], [3.906, 6.524, 16.451], [2.734, 6.622, 14.065], [1.026, 7.751, 14.202], [5.407, 0.453, 13.996], [3.8, 7.146, 18.146], [7.319, 6.592, 16.71], [2.621, 1.394, 14.253], [10.107, 8.826, 14.837], [7.666, 1.92, 18.594], [5.0, 5.871, 12.588], [8.855, 5.822, 16.239], [9.438, 3.605, 14.762], [10.489, 1.071, 16.468], [4.052, 3.407, 13.565]]}, "structure_after_r2SCAN": {"cell_angstrom": [10.5, 10.5, 29.0], "elements": "O O O O Si O O Si O Si O Si O O O O O Si Si O O Si Si Si O Si O O O Si O O O Si Si O O O Si O Si O O Si O Si O O Si O O O O O Si O O O O O O Si O Si Si O O O Si O O Si O O Hf O O O O O Hf O Hf Hf O O O Hf Hf O Hf Hf O O Hf Hf O O O O O O O O O Hf O O Hf Hf O O O O O O O Hf O O O Hf Hf Hf O Hf Hf O O O Hf O O O Hf O O O Hf O Hf O Hf O O Ta O O O O Ta Ta Lu O O O O O Ta O Ta Ta O O Lu O O O O O", "tags": "11101010110011101010101001111111010100000111000000000001100111001111000111221212221211212222211111112212122121221211212111211122221221122111212211111111111111111111111111", "positions_angstrom": [[2.923, 5.472, 11.181], [7.79, 8.097, 9.638], [9.718, 2.164, 11.974], [5.884, 2.443, 5.345], [0.75, 1.783, 11.481], [0.564, 1.267, 5.26], [7.231, 2.241, 12.326], [8.22, 1.629, 8.145], [8.935, 5.885, 8.898], [4.55, 5.387, 10.916], [4.979, 0.571, 7.11], [3.121, 4.092, 7.527], [7.165, 8.076, 12.185], [0.775, 9.363, 9.657], [1.199, 8.145, 12.056], [8.508, 2.124, 5.105], [9.369, 9.251, 11.366], [9.2, 8.319, 5.722], [1.647, 8.287, 8.844], [8.0, 7.351, 5.116], [5.655, 1.207, 9.484], [5.835, 0.018, 8.363], [8.367, 7.996, 11.167], [1.862, 1.843, 8.622], [3.276, 1.653, 5.476], [4.507, 7.777, 8.893], [8.354, 1.92, 9.724], [2.908, 4.987, 8.833], [0.441, 4.72, 10.349], [1.84, 5.474, 9.973], [8.421, 4.21, 10.914], [1.231, 6.842, 9.41], [7.012, 6.582, 7.393], [9.416, 5.366, 10.351], [3.934, 6.487, 6.014], [3.164, 8.539, 9.357], [9.583, 1.3, 7.341], [5.411, 6.386, 5.32], [4.66, 1.943, 6.294], [0.157, 7.94, 5.073], [6.974, 6.236, 5.792], [1.008, 0.246, 11.891], [3.22, 1.98, 9.481], [8.352, 2.628, 11.171], [1.915, 0.639, 7.53], [9.534, 1.0, 5.738], [1.792, 3.168, 7.659], [2.84, 7.321, 5.155], [8.152, 7.243, 8.353], [7.395, 0.229, 7.957], [2.162, 9.77, 5.269], [4.149, 7.168, 7.456], [7.429, 4.682, 5.473], [3.195, 5.057, 6.239], [1.643, 8.293, 5.652], [4.599, 1.789, 11.668], [4.991, 6.61, 9.906], [9.048, 9.944, 5.471], [7.467, 2.858, 7.387], [9.255, 6.638, 11.332], [4.988, 3.904, 10.292], [2.635, 2.867, 13.735], [4.41, 3.12, 7.384], [1.981, 0.748, 5.885], [4.644, 2.288, 10.152], [0.776, 1.871, 9.842], [5.554, 9.0, 8.73], [1.788, 2.692, 12.347], [7.337, 3.072, 5.778], [9.196, 7.953, 7.325], [1.437, 8.235, 7.249], [0.472, 9.346, 11.264], [9.52, 2.868, 17.497], [10.056, 8.574, 17.29], [2.589, 0.056, 22.845], [0.836, 6.455, 23.269], [4.545, 5.126, 18.656], [2.592, 9.303, 21.26], [7.846, 7.989, 19.69], [6.09, 9.31, 21.257], [9.588, 0.058, 22.843], [6.089, 6.783, 21.458], [0.747, 6.858, 17.699], [6.089, 0.06, 22.841], [8.326, 0.942, 15.952], [0.87, 8.36, 19.549], [6.089, 1.533, 21.451], [9.448, 9.243, 19.092], [7.84, 7.897, 21.741], [7.84, 4.015, 23.214], [6.089, 5.31, 22.846], [0.84, 2.643, 21.743], [4.34, 4.014, 23.217], [9.976, 0.578, 18.614], [3.821, 9.966, 14.691], [8.4, 1.951, 14.181], [6.562, 2.648, 14.689], [0.832, 3.099, 19.564], [9.818, 6.174, 18.897], [2.197, 0.551, 18.461], [0.839, 4.013, 23.214], [9.59, 6.778, 21.448], [2.712, 8.174, 17.496], [7.842, 6.457, 23.268], [4.611, -0.138, 19.15], [7.84, 2.647, 21.74], [2.589, 6.776, 21.454], [7.788, 8.291, 15.839], [4.338, 7.895, 21.744], [9.6, 4.238, 18.958], [7.839, 9.265, 23.216], [0.838, 9.262, 23.211], [7.906, 3.029, 19.623], [2.589, 1.526, 21.453], [5.861, 7.513, 17.593], [4.292, 7.889, 19.604], [4.337, 6.456, 23.273], [6.112, 3.927, 19.06], [9.59, 1.529, 21.453], [4.999, 8.153, 14.298], [7.335, 5.15, 18.025], [2.589, 4.076, 19.015], [4.338, 2.646, 21.742], [2.707, 9.317, 19.167], [2.695, 2.776, 17.464], [0.768, 1.79, 17.535], [2.589, 5.306, 22.846], [6.088, 4.061, 21.259], [4.338, 1.206, 23.269], [4.34, 9.264, 23.218], [6.134, 8.918, 19.129], [7.838, 1.207, 23.266], [9.587, 9.306, 21.258], [5.946, 2.393, 17.78], [4.153, 1.387, 17.913], [9.59, 4.056, 21.256], [0.839, 1.204, 23.272], [8.679, -0.032, 13.822], [9.646, 9.818, 15.626], [2.359, 6.056, 18.699], [9.589, 5.309, 22.84], [4.218, 2.821, 19.639], [0.84, 7.892, 21.74], [2.591, 4.055, 21.261], [0.738, 4.623, 17.362], [5.332, 2.083, 13.392], [6.49, 5.861, 15.089], [0.395, 5.651, 13.648], [4.328, 0.069, 16.438], [7.555, -0.408, 18.452], [4.687, 6.297, 14.117], [0.253, 4.756, 15.318], [7.067, 9.056, 13.937], [1.173, 6.589, 15.761], [1.749, 3.503, 14.918], [2.247, 8.893, 14.612], [4.082, 6.027, 16.042], [2.954, 6.479, 13.676], [1.154, 7.461, 13.875], [5.596, 0.187, 13.746], [4.042, 6.753, 17.733], [7.506, 6.489, 16.455], [3.383, 1.413, 14.093], [10.089, 8.365, 14.336], [7.941, 1.547, 17.898], [5.248, 5.703, 12.356], [9.165, 5.784, 16.054], [9.575, 3.4, 14.688], [11.092, 0.668, 15.932], [4.095, 3.642, 13.626]]}, "run_times": ["melt and quench of 2 cells with the learned potential PET-MAD, 64 runs (170 atoms): 3,289 to 6,056 s each on 4 vCPUs (AMD EPYC, Intel Xeon).", "r²SCAN relaxation, 127 runs (170 atoms): 133 to 1,243 s each on 16 vCPUs (AMD EPYC, Intel Xeon).", "HSE06 single point, 4 runs (170 atoms): 658 to 1,104 s each on 16 vCPUs (AMD EPYC, Intel Xeon)."]}